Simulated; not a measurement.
{"formula": "BaEr2CuO5", "space_group": "Pnma", "property": "relaxed structure and ground state", "method": {"name": "r²SCAN+D3", "program": "our DFT code", "in_general": "The crystal is relaxed with density functional theory in our DFT code, a plane-wave PAW code, using r²SCAN+D3, with spin. That is r²SCAN, a meta-GGA functional, with the D3(BJ) correction for dispersion forces. DFT starts from a learned potential's guess (PET-MAD or PET-OMat) where that lies near the starting structure, and from the starting structure too where the guess goes far. A few collinear magnetic orders are tried wherever a moment survives, and the relaxation keeps the starting symmetry unless such an order lowers it. All this is at 0 K, for perfectly ordered crystals, without zero-point energy, spin–orbit coupling or a Hubbard U. D3 adds an attraction between pairs of atoms, whose strength goes by their elements and their numbers of neighbours. It is used with Becke–Johnson damping and without its three-body term. D4 has one, but its pair terms differ too, since they depend on charges and have other fitted numbers. In the binding between layers, chains or molecules, that difference outweighed the triples in about half of 38 crystals that we compared. For some elements the pairs' strength can change abruptly with the number of neighbours, which put steps of up to 75 meV per atom in the energies of their measured crystals as we scaled the cells. Such steps turned up with Cr, Mn, Fe, Co, Ni, Ge, Mo, Tc, Ru, Pd, In, Sn, W, Re, Tl and Pb, though seldom with some of them.", "caveats": ["Holding 4f in the core leaves false steps in formation energy. Beyond La's own error against measurement, our sesquioxides in plain r²SCAN are bound too weakly by 0.4 eV for each Pr, 0.25 for Nd and 0.1 for Sm, and too strongly by up to 0.1 for Tb to Er and 0.2 for Tm.", "The steps are smaller in alloys. The energy above competing phases mostly cancels these steps. A frozen 4f shell overstates the lanthanides' contraction. In our r²SCAN tests against measured cells, insulators' volumes were typically 2% too large with Pr or Nd and 1 to 2% too small with Dy to Tm, against 0.5% too large with Y, La or Lu.", "Our PAW files hold the 4f electrons of Er in the core, as those of a trivalent ion, so its 4f moments and levels are left out unless a method treats that shell by name."]}, "notes": ["Er is calculated as trivalent, with its 4f electrons held in the core, so their moment and levels are left out. Its PAW file is pslibrary's, regenerated by Quantum ESPRESSO 7.5's atomic code with an added f projector that was set by agreement with VASP.", "Holding 4f in the core leaves false steps in formation energy. Beyond La's own error against measurement, our sesquioxides in plain r²SCAN are bound too weakly by 0.4 eV for each Pr, 0.25 for Nd and 0.1 for Sm, and too strongly by up to 0.1 for Tb to Er and 0.2 for Tm. Gd's and Lu's, with 4f in the valence, are 0.15 and 0.2 too weak on that scale. The steps are smaller in alloys. The energy above competing phases mostly cancels these steps. A frozen 4f shell overstates the lanthanides' contraction. In our r²SCAN tests against measured cells, insulators' volumes were typically 2% too large with Pr or Nd and 1 to 2% too small with Dy to Tm, against 0.5% too large with Y, La or Lu."], "structure": {"cell": {"a": 12.022, "b": 5.599, "c": 7.041}, "sites": [["Ba", "4c", 0.0953, 0.25, 0.0703], ["Er", "4c", 0.2119, 0.25, 0.6164], ["Er", "4c", 0.4257, 0.25, 0.898], ["Cu", "4c", 0.3393, 0.25, 0.2849], ["O", "4c", 0.3988, 0.25, 0.5835], ["O", "8d", 0.0672, -0.0055, 0.6643], ["O", "8d", 0.2274, 0.0035, 0.3577]], "relaxed_in": "r²SCAN+D3", "starting_structure": "a measured one from the Crystallography Open Database", "before_relaxation": {"space_group": "Pnma", "cell": {"a": 12.12, "b": 5.613, "c": 7.093}, "sites": [["Ba", "4c", 0.096, 0.25, 0.0719], ["Er", "4c", 0.2113, 0.25, 0.6164], ["Er", "4c", 0.427, 0.25, 0.8973], ["Cu", "4c", 0.3408, 0.25, 0.284], ["O", "4c", 0.4084, 0.25, 0.5609], ["O", "8d", 0.0834, 0.0063, 0.6685], ["O", "8d", 0.2197, 0.0004, 0.3371]]}}, "values": {"volume_Å3_per_atom": 13.17, "density_g_per_cm3": 8.62, "formation_energy_eV_per_atom": -3.09, "band_gap_eV": 1.59, "least_direct_gap_eV": 1.59, "magnetic_order_without_4f_moments": "antiferromagnetic", "net_spin_moment_without_4f_moments_μB_per_formula_unit": 0.0, "largest_atomic_spin_moment_without_4f_moments_μB": 0.63}, "measured": ["Measured at an unlisted temperature: a = 12.120 Å, b = 5.613 Å and c = 7.093 Å (Kan et al., Journal of the European Ceramic Society 21, 2593, 2001; COD 1526526). The relaxed volume is 1.8% smaller. In the measured cell, the relaxed fractional coordinates put every atom within 0.21 Å of its measured place. One Ba atom's 5 nearest O in the measured crystal lie at a mean of 2.73 Å, and in the relaxed one the same atoms lie at a mean of 2.81 Å. Either the calculation or the measurement may be at fault, since published coordinates are often much less sure than the cell."], "notes_on_the_results": {"notes": ["Relaxed BaEr₂CuO₅: space group Pnma, 36 atoms in the primitive cell, 13.17 Å³ per atom, 8.62 g/cm³", "Neighbours: Ba has 11 O at 2.60 to 3.21 Å. Er1 has 7 O at 2.26 to 2.33 Å. Er2 has 7 O at 2.24 to 2.34 Å and 1 Cu at 2.92 Å. Cu has 5 O (2 at 1.96, 2 at 1.99 and 1 at 2.22 Å) and 2 Er at 2.79 and 2.92 Å [CuO₅ square pyramid]. O1 has 1 Cu at 2.22 Å, 2 Er at 2.24 and 2.26 Å and 3 Ba (1 at 2.60 and 2 at 2.80 Å). O2 and O3 have 1 Cu at 1.96 to 1.99 Å, 3 Er at 2.27 to 2.34 Å and 2 Ba at 2.92 to 3.21 Å. The shortest Ba–Cu distance is 3.24 Å, Er–Er 3.25 Å, Ba–Er 3.49 Å and Ba–Ba 3.75 Å.", "DFT ends in this structure both from the starting structure and from a learned potential's guess.", "Formation energy: −3.090 eV per atom, from bcc Ba (space group Im-3m), hcp Er (space group P6_3/mmc, with weak ferromagnetic 5d moments in r²SCAN+D3), fcc Cu (space group Fm-3m) and O₂ molecules.", "Magnetism: antiferromagnetic, with no net moment. Spins are opposed in half of the Cu–Cu pairs at 4.98 Å and in all at 5.60 Å. The spins form alternating (011) layers, 4.4 Å apart. The moments within atomic spheres, whose radii are about 0.4 of each atom's shortest bond and so grow with it, are Cu ±0.63, O2 ±0.08, O3 ±0.09 μB. Er's 4f moment is left out, since its 4f electrons are held in the core.", "This is the lowest state found from 14 collinear starts. On the structure relaxed from parallel spins, rougher runs with fewer k-points give the states these energies in meV per Cu, by the share of Cu–Cu pairs that are opposed: this order (half at 4.98 Å, half at 5.65 Å, none at 6.03 Å and all at 7.04 Å), −10.7; half at 4.98 Å, half at 5.65 Å, none at 6.03 Å and none at 7.04 Å, −10.7; none at 4.98 Å, all at 5.65 Å, all at 6.03 Å and none at 7.04 Å, −8.6; half at 4.98 Å, half at 5.65 Å, half at 6.03 Å and all at 7.04 Å, −7.3; all at 4.98 Å, none at 5.65 Å, all at 6.03 Å and none at 7.04 Å, −6.8; parallel, 0. With the full k-points, and relaxed only where that promised a gain, this state lies 10.9 meV per Cu below parallel spins. Relaxing this order promised next to no gain, so its structure is the one to which the parallel start relaxed. The list leaves out further states, from −7.2 up.", "Band gap (r²SCAN+D3): 1.59 eV, direct. That is in the zone of the magnetic cell, which is twice as large as the crystal's primitive cell and folds its bands."]}, "run_times": {"this_calculation": ["The learned potential PET-OMat, first guess at the structure, which DFT may not use (36 atoms): 9 s on 4 vCPUs (Intel Xeon).", "Our DFT code, r²SCAN+D3 single point, 23 runs (spin-polarised): from 10 s (36 atoms, 24 k-points, light settings) to 64 s (72 atoms, 48 k-points) on 16 vCPUs, summing to 12 min.", "Our DFT code, r²SCAN+D3 single point (36 atoms, 24 k-points, light settings): 35 s on 4 vCPUs (Intel Xeon).", "Our DFT code, r²SCAN+D3 relaxation, 2 runs (36 atoms, spin-polarised): 60 s (24 k-points, 6 steps) and 67 s (48 k-points, 5 steps) on 16 vCPUs (Intel Xeon).", "Our DFT code, r²SCAN+D3 single point with band energies, 3 runs (72 atoms, 48 k-points, spin-polarised): from 2.3 min (bands at 33 k-points) to 3.4 min (bands at 38 k-points) on 16 vCPUs, summing to 8.2 min.", "s-dftd3, D3 dispersion energies at several volumes (36 atoms): 1 s on 4 vCPUs (Intel Xeon).", "Together these used 6.1 vCPU-hours."]}}